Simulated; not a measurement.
{"material": "amorphous Si₂₁In₁₁Te₆₈", "family": "selector and phase-change alloys", "design": {"base": "Te", "second": "Si", "second_percent": 21, "third": "In", "third_percent": 11, "fourth": null, "fourth_percent": 0}, "nominal_atomic_percent": {"In": 11.0, "Si": 21.0, "Te": 68.0}, "method": "One cell of this glass, which learned potentials quenched from the melt and DFT then relaxed. One cell's values scatter about the glass's. The melts were cooled under a load, which was chosen to bring six trial glasses near their measured densities. So fast a quench leaves more disorder than a real glass has, and the composition may really crystallise or unmix. VASP then calculated the cells in r²SCAN+rVV10 at one k-point, without spin. A cell counts as relaxed if no force is over 0.15 eV/Å. A learned potential proposes how the ions follow a strain or a field, and directions in which it slides are pinned. That can leave one cell's modulus a fifth too high. The moduli are Voigt's averages, an upper bound. Neighbours are counted within 0.4 Å of the sum of their covalent radii but not across four-membered rings, and their means are over the atoms. The mean bond length averages each kind of bond's median. The formation energy is from the elements' crystals and molecules, whose runs had their own cutoff and k-meshes, with no correction. The electrons' responses are plain r²SCAN's. The spectrum is of independent electrons on a finer mesh, with the empty bands raised by HSE06's shift. Tauc's line is fitted where α is 100,000 to 400,000 per cm. The index is at 1550 nm, from that spectrum alone. The index leaves out the defects' absorption, below the Tauc gap or under 0.25 eV in r²SCAN. A nearly gapless cell's index can be a fifth from the others'.", "check_against_measurements": {"summary": "Against measurements on chalcogenide films and glasses, this method's mean error, and its root-mean-square error in a change, were: density 3% low and 4% (32 cases, and 1 with no value); Young's modulus 14% low and 20% (32 cases); index 7% high and 11% (18 cases); dielectric constant κ 4% high and 24% (8 cases, and 2 with no value); Tauc gap 22% low and 29% (27 cases). Over amorphous materials of all sorts, they were 1% high and 2% for 50 bond lengths, and 1% high and 13% for 53 coordination numbers. Between like materials the Tauc gap did no better than predicting no change. There were too few cases to judge dielectric constant κ. No formation energy or thermal conductivity was compared.", "properties": {"density": {"bar": "met", "least_change_taken_as_resolved": "10%"}, "Young's modulus": {"bar": "missed, with an error in a change of 20%, against a bar of 13% and 44% for predicting no change", "least_change_taken_as_resolved": "22%"}, "refractive index": {"bar": "missed, with an error in a change of 11%, against a bar of 3.5% and 22% for predicting no change", "least_change_taken_as_resolved": "13%"}, "mean bond length": {"bar": "missed, with an error in a change of 2.7% among films, against a bar of 2% and 22% for predicting no change", "least_change_taken_as_resolved": "4%"}, "mean coordination number": {"bar": "missed, with an error in a change of 13% (15% among films), against a bar of 10% and 69% for predicting no change", "least_change_taken_as_resolved": "17%"}}, "failed": {"Tauc gap, between like materials": "an error in a change of 29%, against a bar of 9% and 24% for predicting no change"}}, "atoms_in_the_cell": {"In": 12, "Si": 21, "Te": 69}, "density_g_per_cm3": 4.915, "youngs_modulus_gpa": 20.647, "mean_coordination": 2.784, "mean_bond_length_angstrom": 2.657, "formation_energy_ev_per_atom": -0.077, "static_dielectric_constant": 13.748, "refractive_index": 3.154, "tauc_gap_ev": 1.014, "bulk_modulus_gpa": 15.653, "shear_modulus_gpa": 8.064, "electronic_dielectric_constant": 9.478, "hse06_gap_between_levels_at_gamma_ev": 1.233, "failures": [], "structure_from_the_learned_potential": {"cubic_cell_side_angstrom": 15.274, "positions_angstrom": {"In": [[13.536, 7.378, 6.192], [3.458, 11.37, 7.917], [8.894, 11.277, 2.059], [13.83, 15.072, 4.888], [13.096, 4.984, 11.318], [11.411, 7.013, 13.997], [10.796, 2.832, 4.451], [10.348, 11.778, 5.319], [4.576, 0.797, 2.18], [14.225, 13.522, 14.824], [6.243, 7.973, 4.456], [14.161, 12.033, 7.994]], "Si": [[1.374, 1.083, 7.961], [4.806, 6.507, 15.233], [8.626, 14.926, 1.167], [10.506, 4.606, 8.454], [6.255, 13.824, 8.582], [0.139, 7.052, 13.271], [6.881, 5.342, 10.185], [12.038, 12.474, 11.675], [5.458, 13.03, 10.664], [3.562, 6.474, 2.0], [3.702, 3.976, 8.7], [15.157, 7.229, 0.318], [11.634, 2.263, 0.934], [3.5, 6.584, 11.604], [2.359, 14.068, 0.138], [1.637, 14.239, 2.362], [8.085, 14.987, 3.509], [7.618, 7.957, 0.142], [1.44, 8.648, 7.332], [9.016, 12.328, 10.565], [5.874, 1.568, 10.712]], "Te": [[13.634, 2.589, 4.391], [1.998, 1.313, 3.119], [9.704, 9.232, 6.267], [6.703, 1.052, 8.434], [14.572, 0.936, 13.89], [8.404, 8.534, 2.492], [5.369, 8.938, 14.707], [3.472, 2.502, 10.794], [13.337, 8.07, 12.215], [5.834, 14.916, 12.306], [12.981, 5.956, 0.797], [11.631, 11.464, 2.777], [10.487, 2.16, 9.135], [2.053, 8.53, 12.375], [3.158, 11.993, 10.656], [3.105, 12.721, 3.745], [5.854, 7.414, 11.202], [14.114, 2.168, 1.464], [0.073, 4.566, 12.867], [7.107, 5.494, 0.097], [6.972, 9.514, 6.65], [6.238, 1.144, 4.315], [13.06, 2.001, 10.239], [2.119, 0.975, 14.149], [0.861, 14.464, 6.443], [7.132, 3.426, 11.84], [3.467, 5.049, 13.621], [11.674, 6.72, 4.307], [9.165, 6.381, 9.727], [0.033, 8.703, 9.453], [6.979, 11.254, 11.599], [11.159, 15.081, 1.217], [10.522, 4.67, 12.527], [6.727, 5.222, 4.218], [5.221, 2.254, 15.171], [4.728, 13.473, 6.673], [10.248, 14.303, 11.541], [3.669, 8.574, 3.41], [12.924, 9.371, 8.079], [11.251, 2.188, 13.71], [7.707, 12.578, 4.323], [10.081, 3.885, 1.981], [2.477, 15.257, 9.948], [8.462, 12.718, 8.149], [8.238, 12.789, 15.154], [2.808, 2.768, 6.678], [14.941, 9.56, 1.273], [4.188, 4.531, 3.472], [14.325, 12.92, 10.676], [12.245, 11.772, 14.072], [5.984, 4.713, 7.926], [4.355, 11.206, 1.76], [7.916, 1.554, 14.918], [3.901, 8.617, 7.79], [9.786, 4.95, 6.071], [2.186, 5.778, 9.584], [1.327, 12.11, 14.319], [9.807, 0.374, 5.202], [12.34, 8.653, 2.099], [12.774, 5.632, 8.582], [12.156, 13.538, 6.667], [14.53, 13.435, 2.57], [0.889, 6.75, 5.805], [14.879, 2.843, 8.285], [9.332, 8.868, 13.846], [4.845, 13.725, 0.382], [10.776, 10.556, 10.608], [1.229, 5.558, 1.667], [1.015, 10.976, 6.384]]}}, "structure_relaxed_by_dft": {"cubic_cell_side_angstrom": 15.382, "positions_angstrom": {"In": [[13.833, 7.796, 5.979], [3.514, 11.562, 8.004], [8.853, 11.32, 2.015], [13.835, 15.104, 4.95], [13.091, 5.348, 11.362], [11.527, 7.283, 14.159], [10.743, 2.785, 4.559], [10.459, 11.882, 5.153], [4.536, 0.569, 2.258], [14.214, 13.598, 15.028], [6.362, 7.914, 4.262], [14.286, 12.143, 8.059]], "Si": [[1.286, 1.245, 8.037], [4.742, 6.509, 15.326], [8.614, 14.959, 1.171], [10.571, 4.696, 8.47], [6.36, 13.914, 8.603], [0.118, 7.144, 13.45], [6.956, 5.36, 10.268], [12.149, 12.535, 11.749], [5.538, 13.165, 10.717], [3.485, 6.442, 1.968], [3.748, 4.037, 8.739], [15.139, 7.185, 0.424], [11.613, 2.352, 0.888], [3.537, 6.609, 11.71], [2.272, 14.154, 0.118], [1.566, 14.314, 2.363], [8.114, 14.95, 3.525], [7.645, 7.984, 0.091], [1.618, 8.78, 7.447], [9.09, 12.378, 10.588], [6.047, 1.576, 10.735]], "Te": [[13.606, 2.509, 4.479], [1.956, 1.255, 3.181], [9.967, 9.218, 5.986], [6.891, 1.019, 8.465], [14.61, 0.903, 14.116], [8.569, 8.527, 2.395], [5.368, 8.941, 14.795], [3.626, 2.528, 10.858], [13.487, 8.282, 12.344], [5.978, 15.05, 12.343], [12.948, 5.966, 0.729], [11.541, 11.874, 2.567], [10.679, 2.231, 9.147], [2.117, 8.562, 12.541], [3.232, 12.152, 10.758], [3.197, 12.894, 3.698], [5.905, 7.411, 11.311], [14.099, 2.126, 1.526], [0.01, 4.713, 12.789], [7.057, 5.527, 0.147], [7.243, 9.353, 6.501], [6.305, 1.097, 4.278], [13.149, 2.166, 10.394], [2.062, 0.978, 14.264], [0.742, 14.621, 6.654], [7.312, 3.412, 11.89], [3.478, 5.012, 13.664], [12.376, 6.328, 4.205], [9.185, 6.472, 9.734], [0.169, 8.801, 9.578], [7.041, 11.366, 11.668], [11.159, 15.271, 1.182], [10.542, 4.93, 12.642], [6.686, 5.117, 4.3], [5.087, 2.127, 15.354], [4.785, 13.641, 6.711], [10.36, 14.366, 11.491], [3.722, 8.548, 3.38], [13.173, 9.43, 8.206], [11.232, 2.456, 13.764], [7.669, 12.547, 4.334], [10.089, 3.904, 2.08], [2.468, 0.139, 9.997], [8.48, 12.633, 8.165], [8.15, 12.859, 15.226], [2.869, 2.791, 6.737], [15.271, 9.425, 1.583], [4.164, 4.489, 3.396], [14.447, 12.936, 10.794], [12.231, 11.867, 14.168], [6.058, 4.719, 7.997], [4.281, 11.229, 1.718], [7.825, 1.568, 15.186], [4.091, 8.819, 7.889], [9.705, 4.902, 6.142], [2.247, 5.856, 9.636], [1.197, 12.24, 14.382], [9.811, 0.245, 5.244], [13.0, 8.936, 3.236], [12.811, 5.794, 8.598], [12.196, 13.576, 6.745], [14.577, 13.46, 2.624], [1.046, 6.862, 5.968], [14.936, 3.036, 8.428], [9.287, 8.93, 13.83], [4.769, 13.739, 0.276], [10.866, 10.607, 10.678], [1.17, 5.452, 1.64], [1.109, 11.098, 6.453]]}}, "run_times": ["melt and quench on a learned NEP in LAMMPS, and an anneal on PET-MAD-S 1.6, 6 runs (98 to 102 atoms): 953 to 1,096 s each on 4 vCPUs (AMD EPYC).", "r²SCAN+rVV10 relaxation in VASP, 6 runs (98 to 102 atoms): 363 to 2,284 s each on 16 vCPUs (AMD EPYC, Intel Xeon).", "r²SCAN response to a field in VASP, 2 runs (98 to 102 atoms): 2,643 to 2,650 s each on 16 vCPUs (AMD EPYC).", "r²SCAN+rVV10 force constants in VASP, 2 runs (98 to 102 atoms): 489 to 861 s each on 16 vCPUs (AMD EPYC, Intel Xeon).", "r²SCAN+rVV10 elastic constants in VASP, 6 runs (98 to 102 atoms): 764 to 1,340 s each on 16 vCPUs (AMD EPYC, Intel Xeon).", "HSE06 levels in VASP, 4 runs (98 to 102 atoms): 153 to 219 s each on 16 vCPUs (AMD EPYC, Intel Xeon).", "r²SCAN optical spectrum in VASP, 4 runs (98 to 102 atoms): 704 to 1,089 s each on 16 vCPUs (AMD EPYC, Intel Xeon).", "r²SCAN response to a field in VASP, with no result, 2 runs: 97 to 189 s each on 16 vCPUs (AMD EPYC)."]}